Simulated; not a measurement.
{"material": "amorphous Fe₇₇B₁₃Co₁₀", "nominal_atomic_percent": {"B": 13.0, "Co": 10.0, "Fe": 77.0}, "how_its_cells_were_made": "The learned potential PET-OMat-S 1.0 cooled 4 melts of about 100 atoms (starting temperature 2500 to 2800 K) at 70 to 78 K/ps, with its pressure corrected to DFT's, to 45% of their starting temperature, and then to 300 K in a few ps. VASP, in r²SCAN at one k-point, with collinear spin from a ferromagnetic start, then relaxed each glass's atoms and volume at 0 K. So fast a quench leaves more disorder than a real glass has, and the composition may really crystallise or unmix.", "cell": "Number 1 of 4. One cell's values scatter about the glass's.", "atoms_in_the_cell": {"B": 12, "Co": 10, "Fe": 75}, "structure": {"method": "A learned potential's quench, relaxed in r²SCAN by VASP.", "cubic_cell_side_angstrom": 10.246, "positions_angstrom": {"B": [[7.71, 0.84, 2.96], [4.23, 1.94, 3.27], [2.23, 6.69, 8.33], [7.97, 3.71, 10.17], [2.38, 8.86, 3.2], [5.22, 6.82, 1.28], [2.81, 4.08, 5.3], [0.01, 9.17, 8.37], [9.24, 4.17, 3.22], [3.5, 1.31, 6.92], [2.81, 4.97, 1.74], [5.68, 5.02, 6.7]], "Co": [[1.93, 5.61, 6.49], [8.86, 8.67, 2.72], [4.52, 9.79, 7.57], [8.28, 3.08, 8.29], [7.62, 7.68, 0.92], [0.25, 0.29, 6.74], [8.29, 8.11, 8.82], [4.41, 0.43, 9.8], [8.69, 4.9, 1.44], [7.65, 0.03, 1.04]], "Fe": [[8.49, 0.54, 8.3], [4.59, 3.16, 9.79], [9.3, 1.85, 0.18], [0.4, 9.23, 4.53], [10.0, 4.51, 7.28], [6.27, 1.92, 3.87], [6.81, 9.67, 6.72], [6.57, 9.48, 3.55], [9.7, 0.59, 2.51], [2.54, 7.71, 4.9], [3.47, 7.83, 7.11], [8.46, 0.22, 4.99], [0.77, 5.1, 2.15], [5.15, 0.96, 5.64], [6.74, 2.01, 10.01], [6.13, 6.85, 9.55], [5.58, 0.93, 1.69], [8.27, 5.69, 9.44], [1.98, 0.7, 2.98], [9.57, 9.47, 0.1], [4.35, 7.78, 3.23], [6.29, 4.37, 8.54], [4.14, 3.42, 7.0], [8.68, 2.44, 4.07], [2.63, 3.35, 3.06], [5.47, 8.81, 1.24], [5.13, 3.3, 2.0], [0.44, 2.14, 8.56], [2.65, 10.0, 5.6], [0.73, 7.21, 3.33], [4.13, 5.9, 5.62], [4.18, 5.37, 0.26], [7.02, 4.34, 3.37], [6.4, 5.88, 5.01], [8.61, 4.67, 5.23], [2.52, 5.57, 3.86], [10.18, 6.59, 5.57], [3.17, 9.48, 1.25], [3.07, 2.01, 4.97], [6.63, 7.03, 2.94], [1.53, 8.33, 9.7], [2.9, 1.96, 8.8], [5.85, 7.32, 7.27], [9.35, 2.34, 6.35], [6.43, 4.97, 0.87], [1.85, 5.9, 10.2], [8.87, 6.24, 3.33], [2.17, 10.09, 8.14], [4.2, 10.14, 3.54], [9.96, 6.96, 0.81], [0.28, 2.76, 2.23], [6.41, 9.54, 9.29], [0.87, 9.01, 1.82], [0.61, 1.5, 4.66], [3.36, 1.76, 1.27], [6.83, 3.15, 6.1], [5.14, 8.52, 5.32], [4.85, 3.77, 4.61], [1.31, 0.75, 0.35], [5.77, 1.64, 7.91], [10.14, 4.29, 9.87], [0.06, 6.68, 8.39], [1.67, 2.75, 6.65], [1.92, 3.38, 0.48], [2.73, 7.12, 1.7], [9.11, 8.57, 6.73], [7.75, 2.66, 1.86], [3.95, 7.93, 9.53], [7.9, 6.05, 7.11], [1.21, 8.18, 6.93], [2.06, 4.35, 8.46], [0.65, 4.04, 4.67], [7.81, 7.83, 5.01], [4.14, 5.64, 8.14], [4.65, 5.45, 2.76]]}}, "density": {"method": "The volume that VASP's r²SCAN gave after the learned potential's quench.", "known_error": "Against 31 measured amorphous metals it was 3% high on average, and its root-mean-square error in a change was 9%.", "g_per_cm3": 7.58}}